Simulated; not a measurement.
{"formula": "Mg2SbN3", "space_group": "Cmc2_1", "property": "point defect", "of": {"defect": "Li on Mg's site"}, "method": {"name": "HSE06 supercell at one k-point, with the atoms held where r²SCAN left them after a search in PBEsol, and corrected for its size", "program": "VASP 6.6.1, with our DFT code for the band gap and the permittivities, and pydefect 0.10.1 for the correction", "known_error": "Only two deep acceptors' levels were checked, which were 0.06 and 0.13 eV deeper than measured; it binds localised holes less deeply than our study in r²SCAN, by up to 2 eV in the widest gaps."}, "notes": ["Charges from +3 to −1 were calculated, in a supercell of 72 atoms whose images lie 10.3 Å apart. There, at one mean-value k-point, away from Γ, VASP relaxed 16 defect structures with PBEsol, and then, with r²SCAN, the best at each charge that the defect held. A relaxation stops, often at its first step in the second functional, once it is predicted to gain under 4 meV more in the first or 8 meV in the second, and that gain is counted. One that runs out of steps may have up to 50 meV left. The size correction (after Kumagai and Oba) uses a static permittivity of 8.1 to 10.4 by axis.", "VASP then ran HSE06 on six of the defect's structures and on the perfect cell, with the atoms held. Those are the states that were stable in r²SCAN or might become so, and the hybrid hasn't tested any other charge. The valence-band top is the perfect cell's highest level, moved by r²SCAN's step from its k-point to the true top, and the gap of 2.7 eV is HSE06's by our DFT code. These values leave out spin–orbit coupling, which hardly changes the ground state's gap.", "This Li has no valence electron left to give once the defect's charge is −1, so at +1 the further holes are on the host's atoms. Only the nearest neighbours are listed, so longer bonds may be left out.", "The remaining notes are on the crystal's structure and ground state.", "The gap in r²SCAN is typically 20 to 30% too narrow, by our tests."], "caution": "Some of these results are doubtful; see the notes after them.", "structure": {"cell": {"a": 10.257, "b": 5.897, "c": 5.357}, "sites": [["Mg", "8b", 0.1703, 0.1622, 0], ["Sb", "4a", 0, 0.3244, 0.4942], ["N", "4a", 0, 0.347, 0.8752], ["N", "8b", 0.1606, 0.1745, 0.3893]], "relaxed_in": "r²SCAN", "starting_structure": "a calculated one from the Materials Project"}, "values": {"host_band_gap_eV": 2.7, "stable_charges": [1, -1], "further_charges_may_be_stable": true, "transition_levels": [{"charges": "+1/-1", "above_valence_band_eV": 0.97, "below_conduction_band_eV": 1.73}]}, "ground_state": {"method": "r²SCAN", "program": "our DFT code", "energy_above_hull_meV_per_atom": 0, "magnetic_order": "none"}, "notes_on_the_results": {"notes": ["A charge of +2 isn't counted, since in r²SCAN the last carrier at +2 lies on the host, and is repelled by the defect.", "As the Fermi level rises through the gap, the defect's charge seems to go from +2 to +1, then −1. (+2/+1) isn't settled, and came out 0.41 eV above the valence-band top and 2.29 eV below the conduction-band bottom. (+1/−1) lies 0.97 eV above the valence-band top and 1.73 eV below the conduction-band bottom. It takes more than one electron at once, but there the charge 0 lies 0.03 eV higher, so near that a negative U isn't shown.", "Counting from the valence-band top, the study from r²SCAN's energies, in the same gap, has (+2/+1) at 0.47 eV; (+1/0) at 0.84 eV; (0/−1) at 1.02 eV. That study's energy at a charge of 0 isn't plain r²SCAN's, whose self-interaction tends to spread a carrier. The trapped hole's energy is taken from its orbital, as calculated in the same structure without that carrier. Not all of that study's levels are settled.", "At a charge of −1, it has 4 N at 2.08 to 2.21 Å, where Mg had 4 N at 2.07 to 2.16 Å. At a charge of +1, it has 4 N at 1.97 to 2.36 Å, where Mg had 4 N at 2.07 to 2.16 Å, and lies 0.5 Å off the site, and one N atom has moved 1.7 Å off its site, and two N have formed a bond of 1.15 Å. At a charge of +2, with one unpaired electron and 80% of the atoms' spin on three N and one Sb, it has 3 N at 1.94 to 2.00 Å, where Mg had 4 N at 2.07 to 2.16 Å (of which 1 N is now 2.43 Å away), and lies 0.6 Å off the site, and one N atom has moved 1.8 Å off its site, and two N have formed a bond of 1.14 Å.", "At a charge of +2, HSE06 leaves a force of 2.1 eV/Å, net of any in the perfect cell, on an atom, so that state might gain up to some tenths of an eV by relaxing. With self-interaction taken out, the study in r²SCAN traps a hole 1.02 eV from the valence-band top, at a charge of 0. Methods can differ by half an eV or more on such a carrier, even on one structure.", "HSE06 often makes so wide a gap too narrow, by a few tenths of an eV or, in the widest, by over 2 eV, so levels may lie further from one edge or both than is given, and one just inside the true gap may be missed.", "The remaining notes are on the crystal's structure and ground state.", "An estimate puts this formula's other structure higher. It rests on a stored DFT result in our DFT code's r²SCAN+rVV10, shifted by a fit to the scale of our DFT code's r²SCAN. Only the shift depends on a structure that a learned potential relaxed."]}, "run_times": {"this_property": ["Our DFT code, r²SCAN single point (12 atoms, 72 k-points): 8 s on 4 vCPUs (AMD EPYC).", "Our DFT code, HSE06 single point with band energies (12 atoms, 64 k-points, bands at 2 k-points): 38 s on 16 vCPUs (AMD EPYC).", "Our DFT code, r²SCAN single point with band energies (12 atoms, 150 k-points, bands at 4 k-points): 11 s on 4 vCPUs (AMD EPYC).", "Our DFT code, r²SCAN DFPT Γ-point phonons, permittivity and Born charges with their ground state (12 atoms, 96 k-points, further k-points of its own for the field's response): 3.0 min on 4 vCPUs (Intel Xeon Platinum 8488C).", "pydefect, finite-size charge corrections, 28 runs: 2 to 4 s each on 4 vCPUs (AMD EPYC), summing to 67 s.", "Its runs, timed or not, include those on the perfect crystal, and the semilocal search for the defect's structures."]}}